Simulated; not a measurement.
{"material": "amorphous Si₆₀B₃₀Al₁₀ oxynitride with 17% N", "family": "silicate glasses and oxynitrides", "design": {"base": "Si", "second": "Al", "second_percent": 10, "third": "B", "third_percent": 30, "fourth": null, "fourth_percent": 0, "nitrogen": 17}, "nominal_atomic_percent": {"Al": 3.76, "B": 11.28, "N": 10.61, "O": 51.79, "Si": 22.56}, "method": "One cell of this glass, which learned potentials quenched from the melt and DFT then relaxed. One cell's values scatter about the glass's. Springs kept the hot anions from pairing. So fast a quench leaves more disorder than a real glass has, and the composition may really crystallise or unmix. VASP then calculated the cells in r²SCAN+rVV10 at one k-point, without spin. A cell counts as relaxed if no force is over 0.15 eV/Å. A learned potential proposes how the ions follow a strain or a field, and directions in which it slides are pinned. That can leave one cell's modulus a fifth too high. The moduli are Voigt's averages, an upper bound. Neighbours are counted within 1.32 times the cation's usual distance to its three nearest anions, and their means are over the cations. The mean bond length averages each kind of bond's median. The formation energy is from the elements' crystals and molecules, whose runs had their own cutoff and k-meshes, with no correction. The electrons' responses are plain r²SCAN's. The spectrum is of independent electrons on a finer mesh, with the empty bands raised by HSE06's shift. Tauc's line is fitted where α is 30,000 to 200,000 per cm, and no gap is given where it ends well below the cells' lowest transitions. The index is at 633 nm, from ε∞ in a finite field, with that spectrum's dispersion.", "check_against_measurements": {"summary": "Against measurements on dense films and bulk glasses of oxides and oxynitrides, this method's mean error, and its root-mean-square error in a change, were: density 1% low and 5% (45 cases); Young's modulus 18% low and 21% (29 cases); index 1% high and 3% (34 cases); dielectric constant κ 3% low and 37% (76 cases); Tauc gap 13% low and 23% (31 cases, and 1 with no value). Over amorphous materials of all sorts, they were 1% high and 2% for 50 bond lengths, and 1% high and 13% for 53 coordination numbers. No formation energy or thermal conductivity was compared.", "properties": {"density": {"bar": "met", "least_change_taken_as_resolved": "12%"}, "Young's modulus": {"bar": "missed, with an error in a change of 21% (23% among films), against a bar of 11% and 64% for predicting no change", "least_change_taken_as_resolved": "26%"}, "refractive index": {"bar": "missed, with an error in a change of 4.1% among films, against a bar of 3.5% and 19% for predicting no change", "least_change_taken_as_resolved": "7%"}, "dielectric constant κ": {"bar": "missed, with an error in a change of 37% (45% among films), against a bar of 15% and 90% for predicting no change", "least_change_taken_as_resolved": "45%"}, "Tauc gap": {"bar": "missed, with an error in a change of 23%, against a bar of 9% and 39% for predicting no change", "least_change_taken_as_resolved": "26%"}, "mean bond length": {"bar": "missed, with an error in a change of 2.7% among films, against a bar of 2% and 22% for predicting no change", "least_change_taken_as_resolved": "4%"}, "mean coordination number": {"bar": "missed, with an error in a change of 13% (15% among films), against a bar of 10% and 69% for predicting no change", "least_change_taken_as_resolved": "17%"}}}, "caution": "Some of these results are doubtful; see the notes after them.", "atoms_in_the_cell": {"Al": 4, "B": 11, "N": 11, "O": 52, "Si": 23}, "density_g_per_cm3": 2.458, "youngs_modulus_gpa": 95.41, "mean_coordination": 3.737, "mean_bond_length_angstrom": 1.604, "formation_energy_ev_per_atom": -2.466, "static_dielectric_constant": 5.034, "refractive_index": 1.603, "tauc_gap_ev": 4.891, "bulk_modulus_gpa": 61.456, "shear_modulus_gpa": 38.433, "electronic_dielectric_constant": 2.529, "hse06_gap_between_levels_at_gamma_ev": 4.644, "failures": [], "structure_from_the_learned_potential": {"cubic_cell_side_angstrom": 10.803, "positions_angstrom": {"Al": [[9.152, 5.986, 0.795], [5.042, 8.457, 9.278], [6.045, 6.26, 0.242], [5.388, 0.077, 4.249]], "B": [[0.946, 2.718, 3.194], [6.87, 6.782, 2.507], [0.803, 10.623, 9.259], [8.524, 2.493, 10.112], [0.145, 7.329, 4.951], [5.974, 6.176, 8.125], [10.16, 1.778, 4.815], [4.508, 4.169, 9.876], [1.797, 9.042, 7.262], [10.75, 2.089, 8.986], [1.51, 1.079, 4.7]], "N": [[8.549, 8.426, 8.342], [6.066, 9.644, 8.285], [6.174, 5.889, 6.737], [0.191, 0.783, 8.375], [0.191, 9.298, 9.583], [9.523, 2.153, 6.194], [7.055, 6.065, 9.245], [9.127, 7.676, 0.09], [4.692, 6.78, 8.552], [1.675, 1.439, 3.25], [9.312, 2.242, 8.929]], "O": [[6.038, 3.118, 6.39], [2.539, 10.163, 7.267], [2.416, 7.854, 7.604], [3.709, 9.011, 10.232], [9.284, 1.384, 3.775], [4.052, 1.649, 7.514], [8.763, 9.566, 3.879], [4.737, 0.538, 10.05], [7.415, 6.013, 1.465], [7.368, 10.797, 10.364], [4.581, 10.497, 5.724], [6.383, 8.006, 10.468], [0.317, 0.702, 5.149], [3.154, 0.196, 1.268], [1.972, 0.216, 9.871], [7.507, 7.243, 3.59], [0.423, 9.025, 7.05], [9.599, 7.418, 5.183], [3.097, 8.358, 2.648], [10.611, 4.492, 6.835], [6.958, 0.565, 4.683], [1.914, 6.153, 2.363], [0.721, 8.371, 1.346], [8.216, 4.366, 5.266], [0.911, 6.551, 5.802], [7.548, 0.304, 2.163], [7.476, 3.392, 10.077], [5.53, 7.065, 2.153], [0.761, 7.97, 3.922], [4.947, 4.965, 0.057], [10.248, 5.49, 1.988], [9.664, 10.237, 0.895], [1.258, 5.181, 0.057], [3.551, 5.786, 6.283], [5.202, 3.812, 8.74], [0.825, 3.075, 9.298], [1.308, 3.566, 2.169], [8.848, 1.907, 0.502], [0.096, 2.979, 4.207], [5.653, 4.94, 4.576], [2.577, 1.297, 5.488], [6.488, 1.539, 8.414], [9.328, 5.056, 10.134], [10.582, 6.81, 8.241], [3.213, 3.713, 9.892], [4.626, 7.394, 4.608], [8.428, 10.731, 7.251], [5.385, 9.485, 3.197], [7.358, 8.647, 5.914], [4.482, 1.291, 3.312], [1.933, 5.392, 8.213], [8.229, 4.283, 7.67]], "Si": [[1.599, 7.729, 2.557], [3.137, 1.048, 2.582], [6.687, 4.485, 5.802], [5.4, 2.522, 7.741], [1.765, 4.3, 9.635], [3.379, 10.556, 10.513], [8.362, 0.39, 0.796], [10.341, 8.877, 0.331], [4.619, 8.12, 3.157], [6.162, 0.23, 9.299], [9.446, 1.136, 7.554], [7.508, 9.395, 7.364], [9.202, 3.769, 6.447], [4.944, 6.099, 5.487], [3.26, 6.5, 7.696], [8.078, 4.652, 9.225], [7.893, 7.662, 9.715], [0.514, 5.853, 7.2], [3.477, 0.478, 6.533], [10.298, 8.423, 8.29], [8.154, 0.284, 3.681], [0.947, 5.058, 1.672], [8.3, 8.248, 4.64]]}}, "structure_relaxed_by_dft": {"cubic_cell_side_angstrom": 10.789, "positions_angstrom": {"Al": [[9.147, 5.98, 0.803], [5.028, 8.449, 9.275], [6.028, 6.249, 0.246], [5.392, 0.052, 4.262]], "B": [[0.927, 2.728, 3.191], [6.858, 6.766, 2.506], [0.803, 10.613, 9.226], [8.498, 2.501, 10.103], [0.154, 7.328, 4.948], [5.969, 6.166, 8.114], [10.122, 1.785, 4.8], [4.504, 4.154, 9.86], [1.789, 9.018, 7.261], [10.731, 2.082, 8.989], [1.504, 1.081, 4.708]], "N": [[8.531, 8.408, 8.319], [6.055, 9.628, 8.27], [6.16, 5.886, 6.719], [0.185, 0.781, 8.354], [0.204, 9.277, 9.554], [9.479, 2.153, 6.177], [7.054, 6.057, 9.235], [9.117, 7.672, 0.086], [4.688, 6.766, 8.555], [1.683, 1.469, 3.268], [9.296, 2.24, 8.931]], "O": [[6.043, 3.116, 6.362], [2.548, 10.132, 7.291], [2.396, 7.824, 7.608], [3.7, 9.011, 10.232], [9.266, 1.372, 3.746], [4.065, 1.637, 7.495], [8.75, 9.535, 3.849], [4.734, 0.544, 10.02], [7.41, 6.01, 1.459], [7.372, 10.786, 10.336], [4.567, 10.437, 5.72], [6.369, 7.995, 10.457], [0.303, 0.718, 5.144], [3.17, 0.25, 1.259], [1.961, 0.226, 9.865], [7.483, 7.212, 3.6], [0.415, 9.007, 7.024], [9.59, 7.404, 5.169], [3.098, 8.391, 2.629], [10.607, 4.473, 6.832], [6.96, 0.543, 4.689], [1.941, 6.162, 2.376], [0.724, 8.364, 1.34], [8.215, 4.386, 5.248], [0.911, 6.536, 5.796], [7.528, 0.29, 2.147], [7.445, 3.393, 10.064], [5.514, 7.049, 2.146], [0.783, 7.979, 3.93], [4.944, 4.942, 0.064], [10.257, 5.529, 2.0], [9.668, 10.24, 0.876], [1.283, 5.196, 0.064], [3.538, 5.76, 6.285], [5.195, 3.812, 8.71], [0.81, 3.069, 9.324], [1.303, 3.578, 2.166], [8.82, 1.921, 0.512], [0.065, 2.99, 4.195], [5.633, 4.943, 4.555], [2.57, 1.271, 5.502], [6.495, 1.538, 8.389], [9.324, 5.033, 10.142], [10.569, 6.789, 8.234], [3.211, 3.685, 9.88], [4.581, 7.379, 4.594], [8.419, 10.712, 7.223], [5.417, 9.457, 3.205], [7.343, 8.63, 5.897], [4.474, 1.258, 3.349], [1.931, 5.372, 8.217], [8.223, 4.29, 7.659]], "Si": [[1.605, 7.741, 2.554], [3.135, 1.07, 2.591], [6.682, 4.492, 5.777], [5.406, 2.522, 7.717], [1.764, 4.284, 9.635], [3.372, 10.561, 10.498], [8.355, 0.396, 0.789], [10.336, 8.87, 0.315], [4.612, 8.114, 3.146], [6.161, 0.229, 9.275], [9.429, 1.136, 7.538], [7.493, 9.382, 7.347], [9.19, 3.772, 6.432], [4.923, 6.092, 5.48], [3.26, 6.486, 7.699], [8.074, 4.647, 9.219], [7.882, 7.658, 9.7], [0.522, 5.835, 7.195], [3.478, 0.454, 6.535], [10.275, 8.405, 8.269], [8.141, 0.268, 3.664], [0.966, 5.075, 1.678], [8.286, 8.224, 4.629]]}}, "notes_on_the_results": {"known_limit": "Over the 6 cells of amorphous Si₆₀B₃₀Al₁₀ oxynitride with 17% N, 4 of the 68 B atoms have only two neighbours. The learned potential's fast quench often leaves such atoms, so boron's coordination here, and the properties that depend on it, needn't be a real glass's."}, "run_times": ["melt and quench on the learned potential PET-MAD-S 1.6 (with VASP's single points, to correct its pressure), 6 runs (96 to 101 atoms): 5,562 to 8,901 s each on 4 vCPUs (AMD EPYC, Intel Xeon).", "r²SCAN+rVV10 relaxation in VASP, 6 runs (96 to 101 atoms): 171 to 415 s each on 16 vCPUs (AMD EPYC, Intel Xeon).", "r²SCAN response to a field in VASP, 4 runs (96 to 101 atoms): 456 to 1,747 s each on 16 vCPUs (AMD EPYC, Intel Xeon).", "r²SCAN response to a field in VASP (again, by damped steps, as the Born charges had missed their sum rule), 2 runs (101 atoms): 1,182 to 2,416 s each on 16 vCPUs (AMD EPYC).", "r²SCAN+rVV10 force constants in VASP, 4 runs (96 to 101 atoms): 378 to 687 s each on 16 vCPUs (AMD EPYC).", "r²SCAN+rVV10 elastic constants in VASP, 6 runs (96 to 101 atoms): 683 to 1,317 s each on 16 vCPUs (AMD EPYC, Intel Xeon).", "HSE06 levels in VASP, 4 runs (96 to 101 atoms): 100 to 133 s each on 16 vCPUs (AMD EPYC).", "r²SCAN optical spectrum in VASP, 4 runs (96 to 101 atoms): 382 to 510 s each on 16 vCPUs (AMD EPYC, Intel Xeon)."]}